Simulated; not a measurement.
{"formula": "MgInSn6", "space_group": "P4/mmm", "property": "Bader charges", "method": {"name": "r²SCAN, with Bader's analysis of the density", "program": "our DFT code", "known_error": "In our tests on over 100 crystals, our DFT code's and VASP's mean charges of an element differed by 0.01 e in the median, and by about 0.3 e at most, in perchlorates, where our DFT code's match a calculation with all the electrons."}, "notes": ["Sites are numbered by element in the order of the structure's list, and are given only where an element's atoms differ by 0.05 e or more.", "A Bader charge is not an oxidation state: in a salt it's usually smaller, and in an alloy it also counts how the atoms share the space.", "Our own script averages the atoms' charges, and gives any maximum of the density on a bond between two like atoms of a non-metal or metalloid to those atoms.", "Electrons between the atoms, as in an electride, count as an atom's unless the density has a maximum there.", "The values leave out spin–orbit coupling.", "The remaining notes are on the crystal's structure and ground state.", "r²SCAN puts grey tin, the reference for Sn, about 0.1 eV per atom too far below white tin, the metal (against the real difference in Mehl et al., arXiv:2010.07168). So a metal's formation energy can be about 0.1 eV too high for each Sn atom, as our fit to measured intermetallics also finds, with a wide scatter. That changes its energy above the hull only where elemental Sn is a competing phase."], "structure": {"cell": {"a": 4.548, "c": 10.174}, "sites": [["Mg", "1a", 0, 0, 0], ["In", "1b", 0, 0, 0.5], ["Sn", "1c", 0.5, 0.5, 0], ["Sn", "1d", 0.5, 0.5, 0.5], ["Sn", "4i", 0, 0.5, 0.2393]], "relaxed_in": "r²SCAN", "starting_structure": "a calculated one from the Alexandria database"}, "values": {"mean_charges_e": {"Mg": 1.47, "In": 0.16, "Sn": -0.27}, "charges_of_unlike_sites_e": {"Sn1": -0.66, "Sn2": -0.04, "Sn3": -0.23}, "mean_basin_volumes_Å3": {"Mg": 8.3, "In": 25.2, "Sn": 29.5}}, "ground_state": {"method": "r²SCAN", "program": "our DFT code", "energy_above_hull_meV_per_atom": 183, "magnetic_order": "none"}, "run_times": {"this_property": ["Our DFT code, r²SCAN single point with Bader charges (8 atoms, 432 k-points): 22 s on 4 vCPUs (AMD EPYC)."]}}